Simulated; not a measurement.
{"formula": "Rh2IrGa3", "space_group": "P4/mmm", "property": "Bader charges", "method": {"name": "r²SCAN, with Bader's analysis of the density", "program": "our DFT code", "known_error": "In our tests on over 100 crystals, our DFT code's and VASP's mean charges of an element differed by 0.01 e in the median, and by about 0.3 e at most, in perchlorates, where our DFT code's match a calculation with all the electrons."}, "notes": ["Sites are numbered by element in the order of the structure's list, and are given only where an element's atoms differ by 0.05 e or more.", "A Bader charge is not an oxidation state: in a salt it's usually smaller, and in an alloy it also counts how the atoms share the space.", "Our own script averages the atoms' charges, and gives any maximum of the density on a bond between two like atoms of a non-metal or metalloid to those atoms.", "Electrons between the atoms, as in an electride, count as an atom's unless the density has a maximum there.", "The values leave out spin–orbit coupling."], "values": {"mean_charges_e": {"Rh": -0.65, "Ir": -0.91, "Ga": 0.73}, "charges_of_unlike_sites_e": {"Ga1": 0.66, "Ga2": 0.77}, "mean_basin_volumes_Å3": {"Rh": 16.2, "Ir": 18.1, "Ga": 10.5}}, "structure": {"cell": {"a": 3.01, "c": 9.039}, "sites": [["Rh", "2g", 0, 0, 0.3342], ["Ir", "1a", 0, 0, 0], ["Ga", "1d", 0.5, 0.5, 0.5], ["Ga", "2h", 0.5, 0.5, 0.1695]], "relaxed_in": "r²SCAN", "starting_structure": "a calculated one from the Alexandria database"}, "ground_state": {"method": "r²SCAN", "program": "our DFT code", "energy_above_hull_meV_per_atom": 2, "magnetic_order": "none"}, "run_times": {"this_property": ["Our DFT code, r²SCAN single point with Bader charges (6 atoms, 1,024 k-points): 19 s on 4 vCPUs (AMD EPYC)."]}}